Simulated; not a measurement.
{"formula": "LaMg5Ir2", "space_group": "Immm", "property": "Bader charges", "method": {"name": "r²SCAN, with Bader's analysis of the density", "program": "our DFT code", "known_error": "In our tests on over 100 crystals, our DFT code's and VASP's mean charges of an element differed by 0.01 e in the median, and by about 0.3 e at most, in perchlorates, where our DFT code's match a calculation with all the electrons."}, "notes": ["Sites are numbered by element in the order of the structure's list, and are given only where an element's atoms differ by 0.05 e or more.", "A Bader charge is not an oxidation state: in a salt it's usually smaller, and in an alloy it also counts how the atoms share the space.", "Our own script averages the atoms' charges, and gives any maximum of the density on a bond between two like atoms of a non-metal or metalloid to those atoms.", "Electrons between the atoms, as in an electride, count as an atom's unless the density has a maximum there.", "The values leave out spin–orbit coupling."], "structure": {"cell": {"a": 4.213, "b": 8.243, "c": 9.772}, "sites": [["La", "2a", 0, 0, 0], ["Mg", "2d", 0.5, 0, 0.5], ["Mg", "8l", 0, 0.1804, 0.3296], ["Ir", "4j", 0.5, 0, 0.2313]], "relaxed_in": "r²SCAN", "starting_structure": "a calculated one from the Alexandria database"}, "values": {"mean_charges_e": {"La": 1.47, "Mg": 1.32, "Ir": -4.04}, "charges_of_unlike_sites_e": {"Mg1": 1.24, "Mg2": 1.34}, "mean_basin_volumes_Å3": {"La": 24.3, "Mg": 9.1, "Ir": 50.1}}, "ground_state": {"method": "r²SCAN", "program": "our DFT code", "energy_above_hull_meV_per_atom": 13, "magnetic_order": "none"}, "run_times": {"this_property": ["Our DFT code, r²SCAN single point with Bader charges (8 atoms, 576 k-points): 26 s on 4 vCPUs (AMD EPYC)."]}}